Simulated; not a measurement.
{"material": "amorphous SiO₂/largely crystalline HfO₂ with an oxide layer of 75% Pr and 25% P", "family": "dipole layers between amorphous silica and largely crystalline hafnia", "design": {"dopant": "Pr", "codopant": "P", "share": 25}, "added_cations_1e14_per_cm2": {"P": 1.81, "Pr": 5.44}, "method": "Learned potentials made this structure. NEP89 quenched the two films, and PET-MAD relaxed them, and then, with every mass set to 25 u, melted the middle of the stack at 5000 K, held it at 3200 K for 4.5 ps, cooled it to 1400 K in 9 ps and then to 100 K, and relaxed it. r²SCAN in our DFT code at 500 eV (PAW, Γ point, dipole correction) then relaxed it for up to 12 steps, towards 0.12 eV/Å. Atoms tagged 0 stayed where the potentials put them, and those tagged 2 moved as one body. The undoped stacks' and crystalline oxides' values were calculated beforehand in our DFT code, with the same PAW files. A threshold shift is the vacuum step of a blank, which is the same stack with a layer of HfO₂, less this stack's. The learned potential is poor for open 4f shells, so it melted La in place of Pr, and only the DFT relaxation tells the two apart. There Pr is trivalent, with its 4f electrons held in the core, so their levels are left out of the gap. In trials with P alone, no chain of bonds joined the silica to the hafnia in 3 of 16 cells. The shift of such a cell is that of two separate faces with the oxide between them, and not of a bonded gate stack.", "check_against_measurements": "This method missed its check: for six elements, differences between mean shifts were 0.32 V off, where 0.25 was allowed and predicting no change gives 0.44. That supports a large change's direction, and not its size. The other quantities are unchecked. No measured shift was compared for P. No measured shift was compared for Pr.", "limits": "There is no silicon channel, gate metal or fixed charge, and the layer was put at the interface by hand. The potentials have no explicit long-range electrostatics. PET-MAD's energies favour large dipoles more than r²SCAN's do, so it probably exaggerates differences between layers. The slab's free faces can set its gap. The melt's height is fixed by an assumed volume for each oxide, which the added thickness mostly repeats.", "note": "This is one small glass. Its step scatters from glass to glass by 0.6 to 1.2 V, depending on the layer, so only the mean of many is a prediction. A state's shares are as our DFT code divides it among the atoms, and another division would give other shares.", "caution": "Some of these results are doubtful; see the notes after them.", "zero_of_the_shifts": "The blank only adds HfO₂ to HfO₂, which should shift nothing, yet its vacuum step lies 0.26 ± 0.05 V from that of the stack with no layer, for an unknown cause. So the zero of these shifts is unsure by about that much, and those from the blank were mostly more negative than the measured ones.", "threshold_shift_of_all_cells_V": {"mean": -0.484, "standard_error": 0.085, "cells": 127, "mean_from_the_stack_with_no_layer": -0.223}, "r2SCAN": {"vacuum_step_hafnia_less_silica_eV": 0.678, "slab_gap_eV": 2.983, "highest_filled_state_shares": {"Si": 0.0, "O": 0.95, "Hf": 0.05, "P": 0.0, "Pr": 0.0}, "lowest_empty_state_shares": {"Si": 0.13, "O": 0.53, "Hf": 0.03, "P": 0.0, "Pr": 0.31}, "threshold_shift_V": -3.08, "largest_force_left_eV_per_angstrom": 0.111, "dopants": {"P": {"effective_coordination_number": 3.98, "oxygen_bond_angstrom": 1.539, "share_of_its_oxygens_on_Si": 0.0, "share_of_its_oxygens_on_Hf": 0.62}, "Pr": {"effective_coordination_number": 5.54, "oxygen_bond_angstrom": 2.399, "share_of_its_oxygens_on_Si": 0.38, "share_of_its_oxygens_on_Hf": 0.62}}, "Si_O_Si_bridges": 43, "oxygens_on_one_Si": 10, "O_O_bonds": 0}, "structure_from_the_learned_potentials": {"cell_angstrom": [10.5, 10.5, 30.0], "elements": "Si O O O O O Si Si Si O O Si O O O O Si O Si O O Si Si O O O Si O O Si O O Si Si O Si O Si O O Si Si Si O O O O O Si O O O O O O O O O Si O O O Si O Si O Si O O O Si O Hf Hf Hf O O O O O O O O O O O O Hf Hf Hf O O Hf Hf Hf O Hf Hf O Hf Hf O O O O O Hf O O O Hf Hf O Hf O O O Hf O Hf O O O O O O O O Hf O O O O O O Hf Hf Hf O Hf O O O O O O P O O O O Pr Pr O O Pr Pr O O Pr Pr O O P O O", "tags": "1110001011101001010110000001010001111000110010010101001010110110100101012222112221122111111211222121212111221111211122122111122222122121222111221111111111111111111111", "positions_angstrom": [[9.315, 4.908, 11.605], [8.91, 5.207, 10.065], [5.303, 9.81, 10.365], [1.648, 9.165, 5.812], [3.771, 7.743, 5.434], [7.476, 1.032, 6.075], [2.818, 8.241, 13.478], [8.667, 5.42, 8.488], [5.59, 7.134, 13.56], [1.858, 1.205, 13.134], [5.974, 3.893, 11.21], [5.131, 8.196, 6.221], [1.333, 7.822, 12.962], [7.151, 5.95, 8.368], [3.136, 3.356, 7.377], [5.782, 7.942, 12.121], [9.757, 3.975, 6.466], [3.929, 7.088, 13.701], [4.71, 3.02, 7.349], [4.244, 1.959, 11.281], [1.996, 4.166, 9.612], [0.182, 9.459, 6.428], [2.316, 7.725, 6.13], [6.136, 0.165, 8.097], [9.752, 8.157, 6.09], [8.655, 4.036, 7.654], [6.038, 0.501, 6.537], [10.264, 8.44, 10.858], [9.465, 2.635, 5.66], [1.61, 4.684, 11.109], [4.958, 1.707, 6.411], [1.26, 6.576, 5.711], [10.224, 6.617, 6.276], [4.667, 8.584, 11.179], [6.026, 3.231, 13.864], [5.496, 2.557, 10.45], [8.931, 10.026, 12.516], [5.891, 5.716, 7.379], [1.317, 1.88, 8.679], [0.708, 3.971, 7.183], [6.605, 0.028, 9.65], [6.571, 4.195, 12.703], [0.189, 0.71, 8.838], [9.818, 6.382, 7.847], [9.68, 6.337, 12.326], [0.458, 9.828, 8.004], [9.933, 0.17, 5.712], [6.718, 1.473, 10.368], [9.016, 1.282, 6.428], [0.171, 4.009, 11.538], [6.062, 6.858, 6.205], [10.428, 0.416, 10.398], [9.345, 1.273, 8.049], [4.539, 5.926, 8.271], [3.809, 7.675, 10.131], [2.402, 7.455, 7.74], [8.185, 4.189, 12.481], [9.585, 5.311, 5.537], [0.395, 7.252, 11.761], [2.714, 4.285, 12.159], [4.741, 8.423, 7.792], [3.456, 9.168, 12.19], [9.076, 5.94, 16.119], [5.104, 2.772, 8.894], [9.296, 9.761, 11.018], [5.697, 9.625, 5.714], [1.774, 3.389, 8.248], [1.346, 6.283, 10.88], [5.662, 4.224, 6.779], [6.084, 5.66, 13.178], [3.788, 7.325, 8.547], [8.021, 9.759, 9.961], [4.397, 4.584, 24.126], [7.897, 9.836, 24.144], [6.146, 1.919, 23.03], [7.897, 0.804, 22.752], [1.06, 5.077, 19.964], [8.159, 7.4, 18.859], [6.148, 8.542, 24.514], [4.398, 3.331, 22.541], [7.9, 8.585, 22.559], [8.096, 9.923, 17.09], [2.182, 4.333, 17.606], [6.144, 5.731, 24.559], [6.143, 0.485, 24.566], [0.747, 9.873, 18.13], [9.189, 2.143, 16.662], [2.806, 6.107, 19.211], [4.398, 8.668, 20.427], [9.798, 6.153, 19.384], [1.015, 7.426, 18.925], [4.397, 0.803, 22.744], [0.277, 3.45, 16.706], [0.777, 3.144, 20.34], [4.396, 9.838, 24.141], [0.896, 0.805, 22.745], [0.896, 4.585, 24.132], [7.876, 2.852, 20.236], [4.399, 8.583, 22.558], [6.145, 0.888, 18.336], [7.895, 4.583, 24.13], [9.565, 9.837, 20.016], [2.646, 0.488, 24.562], [6.167, 9.608, 19.462], [6.12, 2.131, 20.962], [2.524, 2.302, 20.858], [2.648, 7.174, 23.039], [9.643, 3.292, 24.505], [9.669, 2.127, 20.962], [7.529, 5.873, 16.613], [4.355, 2.881, 20.275], [0.932, 9.015, 20.188], [9.65, 8.544, 24.515], [7.895, 8.647, 20.409], [4.072, 4.693, 19.658], [9.449, 7.37, 15.466], [7.897, 6.059, 22.746], [9.646, 1.922, 23.034], [2.81, 7.241, 20.894], [9.648, 7.175, 23.04], [2.648, 5.732, 24.559], [2.733, 9.798, 20.314], [6.177, 7.583, 20.991], [9.658, 7.413, 20.947], [0.069, 10.137, 15.464], [2.648, 3.292, 24.497], [0.892, 3.332, 22.548], [9.648, 0.487, 24.566], [2.647, 1.921, 23.028], [7.896, 3.332, 22.544], [10.173, 5.73, 17.362], [9.646, 5.732, 24.56], [0.898, 6.056, 22.745], [4.405, 1.47, 18.915], [0.897, 8.582, 22.558], [9.547, 0.518, 17.978], [0.896, 9.838, 24.14], [6.147, 7.174, 23.038], [6.145, 3.29, 24.499], [1.74, 0.52, 14.953], [0.37, 2.428, 18.502], [6.348, 7.766, 14.801], [4.398, 6.057, 22.741], [2.647, 8.544, 24.512], [5.146, 9.904, 16.769], [4.226, 4.558, 16.004], [5.243, 0.407, 15.587], [8.934, 4.464, 19.792], [2.557, 9.066, 14.822], [3.866, 0.937, 15.12], [8.026, 1.143, 19.167], [0.943, 8.107, 16.626], [8.323, 9.458, 14.71], [1.881, 4.933, 15.224], [6.635, 3.058, 18.524], [6.243, 7.76, 17.399], [2.48, 0.748, 11.169], [2.905, 6.539, 16.957], [6.114, 10.483, 14.44], [7.141, 3.56, 16.24], [3.526, 3.322, 13.997], [1.515, 2.323, 15.68], [5.923, 1.592, 16.353], [2.842, 5.085, 16.413], [9.348, 4.481, 15.435], [4.331, 7.516, 18.803]]}, "structure_after_r2SCAN": {"cell_angstrom": [10.5, 10.5, 30.0], "elements": "Si O O O O O Si Si Si O O Si O O O O Si O Si O O Si Si O O O Si O O Si O O Si Si O Si O Si O O Si Si Si O O O O O Si O O O O O O O O O Si O O O Si O Si O Si O O O Si O Hf Hf Hf O O O O O O O O O O O O Hf Hf Hf O O Hf Hf Hf O Hf Hf O Hf Hf O O O O O Hf O O O Hf Hf O Hf O O O Hf O Hf O O O O O O O O Hf O O O O O O Hf Hf Hf O Hf O O O O O O P O O O O Pr Pr O O Pr Pr O O Pr Pr O O P O O", "tags": "1110001011101001010110000001010001111000110010010101001010110110100101012222112221122111111211222121212111221111211122122111122222122121222111221111111111111111111111", "positions_angstrom": [[9.311, 4.904, 11.604], [8.918, 5.202, 10.052], [5.253, 9.86, 10.315], [1.648, 9.165, 5.812], [3.771, 7.743, 5.434], [7.476, 1.032, 6.075], [2.787, 8.307, 13.419], [8.667, 5.42, 8.488], [5.588, 7.219, 13.505], [1.786, 1.269, 13.054], [5.956, 3.977, 11.124], [5.131, 8.196, 6.221], [1.322, 7.842, 12.888], [7.151, 5.95, 8.368], [3.136, 3.356, 7.377], [5.783, 8.032, 12.071], [9.757, 3.975, 6.466], [3.927, 7.184, 13.64], [4.71, 3.02, 7.349], [4.224, 2.021, 11.29], [1.979, 4.186, 9.589], [0.182, 9.459, 6.428], [2.316, 7.725, 6.13], [6.136, 0.165, 8.097], [9.752, 8.157, 6.09], [8.655, 4.036, 7.654], [6.038, 0.501, 6.537], [10.195, 8.44, 10.819], [9.465, 2.635, 5.66], [1.608, 4.735, 11.084], [4.958, 1.707, 6.411], [1.26, 6.576, 5.711], [10.224, 6.617, 6.276], [4.643, 8.636, 11.149], [5.93, 3.336, 13.766], [5.473, 2.594, 10.46], [8.877, 10.098, 12.447], [5.891, 5.716, 7.379], [1.317, 1.88, 8.679], [0.708, 3.971, 7.183], [6.588, 0.068, 9.658], [6.53, 4.28, 12.626], [0.189, 0.71, 8.838], [9.818, 6.382, 7.847], [9.659, 6.342, 12.304], [0.458, 9.828, 8.004], [9.933, 0.17, 5.712], [6.699, 1.507, 10.379], [9.016, 1.282, 6.428], [0.184, 4.033, 11.531], [6.062, 6.858, 6.205], [10.441, 0.41, 10.386], [9.345, 1.273, 8.049], [4.539, 5.926, 8.271], [3.805, 7.689, 10.117], [2.402, 7.455, 7.74], [8.15, 4.177, 12.427], [9.585, 5.311, 5.537], [0.356, 7.264, 11.716], [2.757, 4.415, 12.095], [4.741, 8.423, 7.792], [3.41, 9.23, 12.12], [8.977, 6.1, 15.908], [5.104, 2.772, 8.894], [9.268, 9.781, 10.982], [5.697, 9.625, 5.714], [1.774, 3.389, 8.248], [1.286, 6.316, 10.793], [5.662, 4.224, 6.779], [6.148, 5.773, 13.105], [3.788, 7.325, 8.547], [8.007, 9.787, 9.905], [4.358, 4.813, 23.869], [7.859, 10.065, 23.887], [6.108, 2.148, 22.772], [7.858, 1.033, 22.494], [1.021, 5.29, 19.728], [8.158, 7.63, 18.611], [6.11, 8.771, 24.256], [4.36, 3.56, 22.284], [7.862, 8.814, 22.301], [8.025, 10.133, 16.918], [2.106, 4.543, 17.392], [6.106, 5.96, 24.301], [6.105, 0.714, 24.308], [0.74, 10.066, 17.841], [9.148, 2.327, 16.429], [2.76, 6.302, 18.962], [4.376, 8.86, 20.175], [9.766, 6.356, 19.156], [0.976, 7.619, 18.671], [4.358, 1.032, 22.487], [0.224, 3.641, 16.473], [0.738, 3.363, 20.103], [4.358, 10.067, 23.884], [0.858, 1.034, 22.487], [0.858, 4.814, 23.874], [7.853, 3.053, 19.997], [4.361, 8.812, 22.3], [6.138, 1.077, 18.108], [7.857, 4.812, 23.872], [9.589, 10.034, 19.754], [2.608, 0.717, 24.305], [6.128, 9.794, 19.228], [6.078, 2.359, 20.697], [2.477, 2.503, 20.596], [2.61, 7.402, 22.781], [9.605, 3.521, 24.247], [9.64, 2.34, 20.711], [7.452, 5.992, 16.441], [4.302, 3.074, 20.022], [0.951, 9.188, 19.967], [9.611, 8.773, 24.257], [7.88, 8.874, 20.168], [4.023, 4.886, 19.402], [9.326, 7.535, 15.251], [7.859, 6.288, 22.489], [9.608, 2.151, 22.776], [2.742, 7.467, 20.631], [9.61, 7.404, 22.782], [2.61, 5.961, 24.302], [2.729, 10.001, 20.031], [6.165, 7.788, 20.722], [9.62, 7.626, 20.7], [-0.042, 10.26, 15.26], [2.61, 3.521, 24.239], [0.854, 3.56, 22.29], [9.61, 0.716, 24.308], [2.608, 2.15, 22.77], [7.858, 3.561, 22.287], [10.115, 5.928, 17.117], [9.608, 5.961, 24.302], [0.86, 6.285, 22.488], [4.391, 1.685, 18.643], [0.859, 8.811, 22.3], [9.534, 0.699, 17.795], [0.858, 10.068, 23.883], [6.109, 7.403, 22.78], [6.107, 3.519, 24.241], [1.649, 0.631, 14.893], [0.318, 2.62, 18.265], [6.335, 7.891, 14.728], [4.36, 6.286, 22.483], [2.608, 8.773, 24.254], [5.108, 10.022, 16.57], [4.129, 4.726, 15.79], [5.186, 0.516, 15.394], [8.902, 4.671, 19.552], [2.484, 9.167, 14.726], [3.791, 1.055, 14.99], [7.998, 1.302, 18.991], [0.824, 8.232, 16.408], [8.208, 9.591, 14.607], [1.784, 5.074, 15.006], [6.664, 3.219, 18.245], [6.225, 7.93, 17.253], [2.469, 0.76, 11.127], [2.812, 6.736, 16.68], [5.99, 10.569, 14.207], [7.15, 3.676, 16.012], [3.446, 3.344, 13.954], [1.487, 2.486, 15.492], [5.907, 1.706, 16.101], [2.75, 5.273, 16.182], [9.276, 4.663, 15.197], [4.301, 7.676, 18.562]]}, "notes_on_the_results": {"known_limit": "Where our DFT code holds a lanthanide's 4f shell in the core, it uses pslibrary's PAW files with an added f projector. That projector was set by agreement with VASP, so a repeat in VASP isn't wholly independent. "}, "run_times": ["melt and quench of 2 cells with the learned potential PET-MAD, 64 runs (166 atoms): 2,110 to 5,185 s each on 4 vCPUs (AMD EPYC, Intel Xeon).", "r²SCAN relaxation in our DFT code, 127 runs (166 atoms): 153 to 1,042 s each on 16 vCPUs (AMD EPYC, Intel Xeon).", "HSE06 single point in our DFT code, 4 runs (166 atoms): 473 to 722 s each on 16 vCPUs (AMD EPYC)."]}